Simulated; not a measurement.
{"material": "amorphous SiO₂/largely crystalline HfO₂ with an oxide layer of 50% Be and 50% P", "family": "dipole layers between amorphous silica and largely crystalline hafnia", "design": {"dopant": "Be", "codopant": "P", "share": 50}, "added_cations_1e14_per_cm2": {"Be": 3.63, "P": 3.63}, "method": "Learned potentials made this structure. NEP89 quenched the two films, and PET-MAD relaxed them, and then, with every mass set to 25 u, melted the middle of the stack at 5000 K, held it at 3200 K for 4.5 ps, cooled it to 1400 K in 9 ps and then to 100 K, and relaxed it. r²SCAN at 500 eV (PAW, Γ point, dipole correction) then relaxed it for up to 12 steps, towards 0.12 eV/Å. Atoms tagged 0 stayed where the potentials put them, and those tagged 2 moved as one body. The undoped stacks' and crystalline oxides' values were calculated beforehand in the DFT code, with the same PAW files. A threshold shift is the vacuum step of a blank, which is the same stack with a layer of HfO₂, less this stack's. In trials with P alone, no chain of bonds joined the silica to the hafnia in 3 of 16 cells. The shift of such a cell is that of two separate faces with the oxide between them, and not of a bonded gate stack.", "check_against_measurements": "This method missed its check: for six elements, differences between mean shifts were 0.32 V off, where 0.25 was allowed and predicting no change gives 0.44. That supports a large change's direction, and not its size. The other quantities are unchecked. No measured shift was compared for Be. No measured shift was compared for P.", "limits": "There is no silicon channel, gate metal or fixed charge, and the layer was put at the interface by hand. The potentials have no explicit long-range electrostatics. PET-MAD's energies favour large dipoles more than r²SCAN's do, so it probably exaggerates differences between layers. The slab's free faces can set its gap. The melt's height is fixed by an assumed volume for each oxide, which the added thickness mostly repeats.", "note": "This is one small glass. Its step scatters from glass to glass by 0.6 to 1.2 V, depending on the layer, so only the mean of many is a prediction. A state's shares are as the DFT code divides it among the atoms, and another division would give other shares.", "zero_of_the_shifts": "The blank only adds HfO₂ to HfO₂, which should shift nothing, yet its vacuum step lies 0.26 ± 0.05 V from that of the stack with no layer, for an unknown cause. So the zero of these shifts is unsure by about that much, and those from the blank were mostly more negative than the measured ones. This layer's mean shift is negative from the blank and positive from the stack with no layer, so the calculation doesn't show which way it moves a threshold.", "threshold_shift_of_all_cells_V": {"mean": -0.254, "standard_error": 0.106, "cells": 126, "mean_from_the_stack_with_no_layer": 0.026}, "r2SCAN": {"vacuum_step_hafnia_less_silica_eV": -0.574, "slab_gap_eV": 4.26, "highest_filled_state_shares": {"O": 0.96, "Si": 0.0, "Hf": 0.04, "P": 0.0, "Be": 0.0}, "lowest_empty_state_shares": {"O": 0.37, "Si": 0.0, "Hf": 0.62, "P": 0.0, "Be": 0.0}, "threshold_shift_V": -0.919, "largest_force_left_eV_per_angstrom": 0.107, "dopants": {"Be": {"effective_coordination_number": 3.2, "oxygen_bond_angstrom": 1.579, "share_of_its_oxygens_on_Si": 0.0, "share_of_its_oxygens_on_Hf": 0.75}, "P": {"effective_coordination_number": 3.93, "oxygen_bond_angstrom": 1.542, "share_of_its_oxygens_on_Si": 0.07, "share_of_its_oxygens_on_Hf": 0.67}}, "Si_O_Si_bridges": 47, "oxygens_on_one_Si": 2, "O_O_bonds": 0}, "HSE06_on_that_structure": {"vacuum_step_hafnia_less_silica_eV": -0.648, "slab_gap_eV": 5.314}, "structure_from_the_learned_potentials": {"cell_angstrom": [10.5, 10.5, 29.0], "elements": "O Si Si O O Si Si O O Si O O Si O O O O O Si O O O O O O O O O Si O O Si O O O Si Si O O O Si O O O Si O O Si O O Si Si Si O Si O O O O Si O O Si Si Si O Si Si O O O O Hf Hf O Hf Hf O O O Hf Hf O O O O O O O O O O Hf O O O Hf Hf Hf O O O O O O Hf O Hf O O O O O O O O O Hf Hf Hf O O O Hf O O O Hf O O Hf Hf Hf O O Hf O O Hf O O Hf O Hf O P P Be P O Be O O Be O O O O O O Be O O O O P", "tags": "1000101111101001001100001010101011101111000010000101110001101010001001101211121122121222121222211212211122211212112222212111111212112122221111221111111111111111111111", "positions_angstrom": [[10.284, 0.095, 9.986], [2.773, 7.508, 6.103], [5.548, 6.995, 6.907], [3.584, 1.217, 7.848], [2.63, 1.471, 10.23], [3.217, 6.475, 8.614], [10.21, 5.261, 10.645], [3.051, 2.786, 12.463], [4.392, 10.082, 10.165], [4.6, 9.872, 11.835], [8.339, 2.509, 9.208], [2.497, 7.604, 7.703], [2.439, 1.418, 11.843], [8.548, 8.969, 5.945], [0.393, 4.509, 6.682], [0.034, 9.189, 12.262], [6.854, 7.806, 7.419], [10.115, 5.268, 9.045], [3.972, 1.012, 9.423], [4.659, 8.496, 12.692], [9.142, 8.653, 8.516], [6.147, 5.694, 6.146], [2.276, 0.732, 5.716], [8.913, 0.657, 7.482], [1.248, 4.98, 11.073], [10.33, 0.14, 5.338], [0.846, 1.213, 12.162], [8.212, 4.478, 7.389], [10.238, 0.144, 11.618], [4.796, 1.503, 5.566], [9.239, 4.096, 11.189], [2.027, 4.667, 6.636], [3.09, 6.68, 10.19], [8.733, 0.346, 12.137], [5.209, 2.039, 9.757], [0.05, 9.358, 8.936], [5.42, 3.651, 9.564], [3.323, 0.2, 12.438], [6.057, 0.063, 12.125], [1.67, 7.301, 12.238], [6.69, 4.342, 6.846], [7.545, 0.778, 5.222], [4.416, 7.71, 5.951], [2.776, 3.269, 6.226], [7.334, 0.689, 11.402], [5.593, 3.934, 7.989], [2.401, 5.958, 5.668], [9.656, 5.201, 7.497], [9.346, 6.672, 6.886], [7.347, 2.294, 11.621], [8.824, 0.057, 5.95], [4.026, 4.008, 12.09], [0.412, 7.888, 11.424], [0.826, 8.296, 9.895], [1.202, 10.078, 6.043], [2.55, 5.073, 8.124], [4.798, 6.534, 8.268], [9.796, 6.708, 11.28], [4.194, 4.198, 10.473], [6.364, 1.635, 5.979], [6.755, 4.322, 10.203], [6.475, 1.238, 7.561], [7.974, 3.333, 10.567], [3.366, 1.736, 6.333], [7.773, 1.135, 8.545], [0.888, 9.844, 7.634], [2.387, 6.074, 11.502], [8.456, 7.984, 7.211], [6.737, 3.186, 5.734], [3.366, 5.396, 12.579], [7.405, 0.22, 9.835], [1.851, 8.677, 5.45], [5.156, 2.686, 16.383], [4.56, 2.178, 23.352], [9.455, 7.442, 16.822], [7.849, 3.534, 19.648], [1.14, 8.555, 19.588], [2.809, 1.03, 23.776], [3.724, 1.569, 15.712], [3.714, 9.849, 17.587], [2.807, 10.096, 22.249], [6.313, 10.094, 22.247], [5.339, 4.409, 15.212], [4.56, 3.431, 21.77], [7.68, 7.095, 18.982], [6.312, 8.721, 23.717], [9.81, 8.72, 23.728], [8.071, 8.683, 21.766], [5.952, 9.522, 15.131], [2.808, 6.282, 23.778], [4.836, 7.813, 18.658], [4.56, 0.707, 21.961], [9.808, 4.84, 22.253], [8.06, 5.959, 21.958], [6.311, 1.029, 23.775], [3.067, 9.296, 19.879], [6.184, 6.272, 18.075], [4.56, 7.429, 23.349], [10.296, 9.273, 16.112], [1.052, 8.683, 21.766], [8.062, 3.433, 21.769], [8.901, 1.713, 15.004], [5.108, 4.427, 17.824], [6.206, 4.828, 20.123], [1.059, 0.71, 21.96], [2.807, 4.842, 22.256], [4.559, 5.956, 21.963], [0.888, 3.54, 19.613], [6.306, 2.242, 19.663], [6.312, 3.471, 23.723], [6.463, 1.985, 14.926], [8.062, 0.71, 21.957], [0.902, 9.648, 17.888], [0.137, 6.982, 19.605], [1.059, 3.432, 21.773], [2.806, 8.722, 23.717], [6.31, 6.281, 23.776], [8.062, 2.177, 23.351], [6.31, 4.843, 22.252], [5.245, 7.844, 14.534], [4.561, 8.681, 21.766], [6.176, 6.207, 13.686], [2.728, 4.291, 20.011], [7.347, 0.315, 15.749], [9.438, 2.328, 19.326], [1.36, 1.739, 18.783], [9.709, 4.671, 20.112], [8.062, 7.429, 23.348], [3.67, 7.209, 15.672], [9.806, 3.469, 23.727], [10.078, 0.627, 18.602], [2.59, 1.034, 17.183], [1.056, 7.43, 23.35], [4.179, 1.941, 18.35], [9.807, 6.277, 23.778], [9.81, 10.091, 22.251], [9.81, 1.026, 23.778], [1.058, 5.957, 21.962], [4.619, 3.551, 19.57], [6.358, 1.2, 17.28], [8.852, 10.421, 17.232], [9.305, 6.19, 18.436], [2.81, 3.472, 23.728], [1.059, 2.176, 23.355], [2.441, 3.416, 16.971], [1.27, 4.244, 16.518], [4.313, 9.237, 18.884], [5.681, 1.097, 18.722], [6.186, 4.706, 13.978], [0.714, 0.822, 16.05], [8.096, 7.756, 16.028], [2.168, 7.246, 17.776], [0.456, 4.632, 17.808], [7.786, 2.683, 14.524], [0.359, 3.508, 15.55], [10.098, 9.895, 20.098], [1.732, 5.616, 15.861], [7.608, 4.16, 14.068], [8.547, 9.03, 15.156], [5.423, 10.162, 19.407], [10.349, 1.995, 15.437], [5.487, 3.939, 12.785], [1.36, 8.086, 15.512], [6.691, 7.103, 16.286], [7.879, 4.708, 18.012], [2.26, 7.11, 16.29]]}, "structure_after_r2SCAN": {"cell_angstrom": [10.5, 10.5, 29.0], "elements": "O Si Si O O Si Si O O Si O O Si O O O O O Si O O O O O O O O O Si O O Si O O O Si Si O O O Si O O O Si O O Si O O Si Si Si O Si O O O O Si O O Si Si Si O Si Si O O O O Hf Hf O Hf Hf O O O Hf Hf O O O O O O O O O O Hf O O O Hf Hf Hf O O O O O O Hf O Hf O O O O O O O O O Hf Hf Hf O O O Hf O O O Hf O O Hf Hf Hf O O Hf O O Hf O O Hf O Hf O P P Be P O Be O O Be O O O O O O Be O O O O P", "tags": "1000101111101001001100001010101011101111000010000101110001101010001001101211121122121222121222211212211122211212112222212111111212112122221111221111111111111111111111", "positions_angstrom": [[10.276, 0.104, 9.967], [2.773, 7.508, 6.103], [5.548, 6.995, 6.907], [3.584, 1.217, 7.848], [2.588, 1.522, 10.202], [3.217, 6.475, 8.614], [10.188, 5.282, 10.648], [2.988, 2.831, 12.42], [4.336, 10.099, 10.098], [4.536, 9.877, 11.755], [8.338, 2.502, 9.213], [2.497, 7.604, 7.703], [2.392, 1.452, 11.816], [8.548, 8.969, 5.945], [0.393, 4.509, 6.682], [0.033, 9.218, 12.27], [6.854, 7.806, 7.419], [10.115, 5.268, 9.045], [3.936, 1.045, 9.42], [4.549, 8.453, 12.488], [9.142, 8.653, 8.516], [6.147, 5.694, 6.146], [2.276, 0.732, 5.716], [8.913, 0.657, 7.482], [1.227, 5.017, 11.069], [10.33, 0.14, 5.338], [0.799, 1.244, 12.136], [8.212, 4.478, 7.389], [10.21, 0.156, 11.596], [4.796, 1.503, 5.566], [9.22, 4.111, 11.181], [2.027, 4.667, 6.636], [3.069, 6.712, 10.179], [8.692, 0.288, 12.086], [5.186, 2.053, 9.773], [0.05, 9.358, 8.936], [5.4, 3.66, 9.558], [3.286, 0.232, 12.38], [6.003, 0.053, 12.07], [1.648, 7.326, 12.244], [6.69, 4.342, 6.846], [7.545, 0.778, 5.222], [4.416, 7.71, 5.951], [2.776, 3.269, 6.226], [7.296, 0.666, 11.371], [5.593, 3.934, 7.989], [2.401, 5.958, 5.668], [9.656, 5.201, 7.497], [9.346, 6.672, 6.886], [7.354, 2.271, 11.614], [8.824, 0.057, 5.95], [3.969, 4.03, 12.004], [0.391, 7.907, 11.434], [0.82, 8.31, 9.907], [1.202, 10.078, 6.043], [2.55, 5.073, 8.124], [4.798, 6.534, 8.268], [9.771, 6.732, 11.279], [4.133, 4.227, 10.387], [6.364, 1.635, 5.979], [6.744, 4.313, 10.195], [6.475, 1.238, 7.561], [7.963, 3.331, 10.568], [3.366, 1.736, 6.333], [7.773, 1.135, 8.545], [0.888, 9.844, 7.634], [2.364, 6.114, 11.492], [8.456, 7.984, 7.211], [6.737, 3.186, 5.734], [3.351, 5.418, 12.541], [7.378, 0.206, 9.806], [1.851, 8.677, 5.45], [4.903, 2.704, 16.031], [4.239, 2.144, 22.95], [9.178, 7.45, 16.457], [7.541, 3.494, 19.262], [0.826, 8.51, 19.191], [2.488, 0.996, 23.374], [3.48, 1.589, 15.328], [3.415, 9.805, 17.176], [2.486, 10.062, 21.846], [5.991, 10.06, 21.845], [5.238, 4.51, 14.987], [4.238, 3.397, 21.368], [7.393, 7.04, 18.628], [5.991, 8.687, 23.315], [9.489, 8.686, 23.326], [7.75, 8.649, 21.363], [5.638, 9.54, 14.902], [2.486, 6.248, 23.375], [4.533, 7.778, 18.274], [4.239, 0.673, 21.559], [9.486, 4.806, 21.851], [7.738, 5.925, 21.555], [5.99, 0.995, 23.373], [2.757, 9.261, 19.465], [5.889, 6.222, 17.75], [4.238, 7.395, 22.946], [10.032, 9.273, 15.697], [0.73, 8.649, 21.363], [7.741, 3.399, 21.366], [8.676, 1.693, 14.661], [4.781, 4.391, 17.47], [5.889, 4.806, 19.718], [0.738, 0.676, 21.557], [2.485, 4.808, 21.853], [4.237, 5.922, 21.56], [0.566, 3.506, 19.21], [5.986, 2.212, 19.302], [5.99, 3.437, 23.321], [6.241, 2.034, 14.588], [7.74, 0.676, 21.554], [0.577, 9.61, 17.494], [-0.175, 6.942, 19.204], [0.737, 3.398, 21.37], [2.484, 8.688, 23.314], [5.988, 6.247, 23.373], [7.74, 2.143, 22.948], [5.988, 4.809, 21.85], [5.062, 7.802, 14.361], [4.239, 8.647, 21.363], [6.112, 6.252, 13.416], [2.401, 4.251, 19.617], [7.075, 0.334, 15.41], [9.13, 2.278, 18.986], [1.046, 1.72, 18.342], [9.39, 4.64, 19.695], [7.74, 7.395, 22.946], [3.402, 7.166, 15.356], [9.484, 3.435, 23.324], [9.781, 0.591, 18.236], [2.322, 1.015, 16.764], [0.735, 7.396, 22.947], [3.876, 1.897, 17.97], [9.485, 6.243, 23.375], [9.489, 10.057, 21.848], [9.488, 0.992, 23.376], [0.736, 5.923, 21.559], [4.29, 3.507, 19.192], [6.089, 1.222, 16.931], [8.581, 10.428, 16.835], [9.009, 6.15, 18.029], [2.488, 3.438, 23.326], [0.737, 2.142, 22.952], [2.181, 3.422, 16.589], [1.001, 4.224, 16.117], [4.006, 9.204, 18.481], [5.368, 1.08, 18.345], [6.129, 4.774, 13.776], [0.498, 0.775, 15.592], [7.836, 7.773, 15.692], [1.858, 7.202, 17.417], [0.148, 4.588, 17.388], [7.6, 2.698, 14.227], [0.136, 3.477, 15.121], [9.788, 9.849, 19.708], [1.439, 5.606, 15.467], [7.541, 4.22, 13.908], [8.243, 9.024, 14.792], [5.114, 10.133, 19.001], [10.137, 1.964, 15.019], [5.457, 3.938, 12.611], [1.099, 8.07, 15.151], [6.432, 7.125, 15.974], [7.564, 4.669, 17.614], [1.976, 7.082, 15.932]]}, "run_times": ["melt and quench of 2 cells with the learned potential PET-MAD, 64 runs (166 atoms): 2,256 to 5,092 s each on 4 vCPUs (AMD EPYC, Intel Xeon).", "r²SCAN relaxation, 126 runs (166 atoms): 120 to 810 s each on 16 vCPUs (AMD EPYC, Intel Xeon).", "HSE06 single point, 4 runs (166 atoms): 592 to 668 s each on 16 vCPUs (AMD EPYC, Intel Xeon)."]}